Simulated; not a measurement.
{"formula": "La2NiMnO6", "space_group": "C2/m", "property": "lattice thermal conductivity", "of": {"temperature_K": 300}, "method": {"name": "harmonic phonons by finite displacements in r²SCAN+U", "program": "Our DFT code for the forces and phonopy 4.13 for the interpolation, with our own scripts for the force constants and sums", "known_error": "In our tests of r²SCAN, 11 of 136 crystals with a measured structure had an imaginary mode, and in 7 crystals whose lowest mode was at 20i to 73i cm⁻¹, VASP's lay within 9 cm⁻¹ of it."}, "notes": ["Wavevectors q are in the reciprocal axes of the conventional cell.", "The remaining notes are on the crystal's structure and ground state.", "In our tests on oxides, the gap in r²SCAN with a U missed measured ones by 0.5 eV on average, and was about as often too wide as too narrow.", "r²SCAN+U can choose the wrong magnetic order, or give one to a crystal that really has none."], "caution": "Some of these results are doubtful; see the notes after them.", "structure": {"cell": {"a": 9.476, "b": 5.45, "c": 5.533, "beta": 125.46}, "sites": [["La", "4i", 0.2501, 0, 0.745], ["Ni", "2a", 0, 0, 0], ["Mn", "2d", 0, 0.5, 0.5], ["O", "4i", 0.2585, 0, 0.1876], ["O", "8j", 0.0386, 0.2564, 0.298]], "relaxed_in": "r²SCAN+U (U = 2.4 eV on Ni and 1.7 eV on Mn)", "starting_structure": "a calculated one from the Open Quantum Materials Database"}, "values": {"conductivity_W_per_m_K": null}, "ground_state": {"method": "r²SCAN+U", "program": "our DFT code", "energy_above_hull_meV_per_atom": 0, "magnetic_order": "ferromagnetic"}, "notes_on_the_results": {"notes": ["No conductivity was calculated, since the Boltzmann equation needs every phonon to be real.", "There are imaginary modes at 1 of the 6 wavevectors that were calculated. The lowest calculated mode is 46i cm⁻¹ at the zone-boundary point q = (1, 0, 0). It has 57% of its kinetic energy on La and 43% on O. O moves furthest. So the crystal would distort at 0 K, unless zero-point motion prevents it. Heat can make such a structure stable, which harmonic phonons can't show."]}, "run_times": {"this_property": ["Our DFT code, r²SCAN+U single point (10 atoms, 6×6×6 k-mesh, spin-polarised): 51 s on 4 vCPUs (Intel Xeon).", "Our DFT code, r²SCAN+U single point, 84 runs (spin-polarised): from 11 s (10 atoms, 6×6×6 k-mesh) to 82 s (20 atoms, 108 k-points) on 16 vCPUs, summing to 63 min.", "Our DFT code, PBEsol+U single point, 2 runs (10 atoms, spin-polarised): 19 s (72 k-points) and 39 s (7×7×7 k-mesh) on 4 vCPUs (AMD EPYC).", "Our DFT code, PBEsol+U relaxation (10 atoms, 72 k-points, spin-polarised, 6 steps): 31 s on 4 vCPUs (AMD EPYC).", "Our DFT code, PBEsol+U single point with band energies (10 atoms, 7×7×7 k-mesh, bands at 153 k-points, spin-polarised): 33 s on 16 vCPUs (Intel Xeon).", "Our DFT code, PBEsol+U single point with band energies (10 atoms, 7×7×7 k-mesh, bands at 39 k-points, spin-polarised): 61 s on 4 vCPUs (AMD EPYC).", "Our DFT code, PBEsol+U DFPT permittivity and Born charges with their ground state (10 atoms, 5×5×5 k-mesh, further k-points of its own for the field's response, spin-polarised): 38 s on 16 vCPUs (Intel Xeon).", "phonopy, phonon spectrum and thermal properties from given force constants (10 atoms): 4 s on 4 vCPUs (AMD EPYC).", "phonopy, phonon density of states from given force constants (10 atoms): 3 s on 4 vCPUs (AMD EPYC).", "Together these used 17 vCPU-hours."]}}